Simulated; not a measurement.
{"formula": "RbFeCl3", "space_group": "C2/c", "property": "band gap", "method": {"name": "HSE06, without phonons or spin–orbit coupling", "program": "dft", "known_error": "In our tests on 44 magnetic insulators of 3d metals, HSE06 missed the measured gap, mostly an edge of absorption, by 0.7 eV on average, and was usually too wide."}, "notes": ["Whether the gap is direct is judged in the zone of the magnetic cell, which is twice as large as the crystal's primitive cell and folds its bands.", "Excitations within a partly filled d shell can absorb light far below this gap.", "The remaining notes are on the crystal's structure and ground state.", "r²SCAN+U can choose the wrong magnetic order, or give one to a crystal that really has none.", "With a U, an order of the d orbitals can distort a crystal far more than it really does."], "values": {"band_gap_eV": 3.62, "gap_type": "indirect, but nearly direct", "least_direct_gap_eV": 3.64, "sizes_of_the_largest_moments_within_atomic_spheres_μB": {"Fe": 3.6}}, "measured": ["Measured on RbFeCl3 (P63/mmc): ordered moment 2 μB (for Fe, 1.6 K, neutron powder diffraction)."], "structure": {"cell": {"a": 7.06, "b": 12.34, "c": 6.044, "beta": 92.22}, "sites": [["Rb", "4e", 0, 0.3307, 0.25], ["Fe", "4a", 0, 0, 0], ["Cl", "4e", 0, 0.838, 0.25], ["Cl", "8f", 0.2425, 0.0796, 0.2731]], "relaxed_in": "r²SCAN+U (U = 2.5 eV on Fe)", "starting_structure": "a calculated one from the Materials Cloud three-dimensional crystals database, as copied in the data set Massive Atomic Diversity"}, "ground_state": {"method": "r²SCAN+U", "program": "dft", "energy_above_hull_meV_per_atom": 0, "band_gap_eV": 3.02, "magnetic_order": "antiferromagnetic"}, "notes_on_the_results": {"notes": ["The remaining notes are on the crystal's structure and ground state.", "The crystal's relaxation began in space group P6_3/mmc with 10 atoms in the primitive cell, and didn't keep that symmetry."]}, "run_times": {"this_property": ["HSE06 single point with band energies (20 atoms, 12 k-points, bands at 6 k-points, spin-polarised): 5.8 min on 16 vCPUs (Intel Xeon)."]}}